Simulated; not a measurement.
{"formula": "Eu3TcO6", "space_group": "R-3", "property": "magnetic ground state among collinear orders", "method": {"name": "r²SCAN", "program": "dft", "known_error": "On compounds whose moments are Eu's in our tests, it told rightly whether a magnet has a net moment or is an antiferromagnet in 40 of 65, gave a net moment to 25 of the 51 antiferromagnets, and gave moments to all 6 that have no magnetic order. Its competing phases and elements may have used any of our builds. Put on one zero, their energies agreed within 0.13 meV per atom in nine of ten, but about one magnetic run in fifty ended in another state."}, "notes": ["The moments are spins alone, and a site's is that within a sphere whose radius is about 0.4 of its atom's shortest bond. That holds only a third to three quarters of a 4d or 5d ion's spin.", "A label such as Tc1 counts that element's sites, in the structure's order.", "The polarisation is averaged over about 0.1 eV.", "r²SCAN can make the volume of a compound of divalent Eu 5% too small. It also binds trivalent Eu too weakly, by about 0.6 eV for each Eu atom beyond its usual error, in our test against measurement.", "r²SCAN can give a metal moments that are too large, or that the real one lacks, and can choose the wrong order."], "caution": "Some of these results are doubtful; see the notes after them.", "values": {"magnetic_order": "ferromagnetic", "kind_of_order_is_decided_in_this_method": false, "net_moment_μB_per_formula_unit": 22.0, "magnetisation_T": 1.72, "site_moments_μB": {"Eu": 6.23, "Tc1": 1.61, "Tc2": 1.76}, "spin_polarisation_at_fermi_level_percent": 100, "whole_band_gap_of_the_insulating_spin_eV": 3.47, "list_of_orders": [{"order": "parallel spins", "energy_meV_per_magnetic_atom": 0}, {"order": "spins opposed in all of the Tc1–Tc2 pairs at 5.54 Å, none of the Eu–Eu pairs at 3.55 Å and none of the Eu–Tc1 pairs at 3.29 Å", "energy_meV_per_magnetic_atom": 1.0}, {"order": "spins opposed in half of the Tc1–Tc2 pairs at 5.54 Å, none of the Eu–Eu pairs at 3.55 Å and half of the Eu–Tc1 pairs at 3.29 Å", "energy_meV_per_magnetic_atom": 2.9}, {"order": "Eu opposed to Tc (spins opposed in none of the Tc1–Tc2 pairs at 5.54 Å, none of the Eu–Eu pairs at 3.55 Å and all of the Eu–Tc1 pairs at 3.29 Å)", "energy_meV_per_magnetic_atom": 8.8}]}, "structure": {"cell": {"a": 9.671, "c": 11.073}, "sites": [["Eu", "18f", 0.0421, 0.2678, 0.2026], ["Tc", "3a", 0, 0, 0], ["Tc", "3b", 0, 0, 0.5], ["O", "18f", 0.0276, 0.1804, 0.8921], ["O", "18f", 0.0301, 0.1952, 0.4049]], "relaxed_in": "r²SCAN", "starting_structure": "a guess, made by putting other elements into another crystal's structure, and relaxing or resizing it with learned potentials"}, "ground_state": {"method": "r²SCAN", "program": "dft", "energy_above_hull_meV_per_atom": 0}, "notes_on_the_results": {"notes": ["By their coarse meshes of k-points, the list's energies can be several meV off.", "Its Eu has a moment of about 6 μB, which marks it as trivalent, or nearly so. The real trivalent ion has no moment in its ground state, since its orbital moment, which is left out here, cancels its spin. r²SCAN also puts its one empty majority-spin 4f level at or just above the Fermi level, which closes any real gap or makes it far too narrow.", "The magnetic order is undecided, since the lowest states are too close to rank with confidence. One of them has a net moment of 19.0 μB per formula unit, and the values are for another.", "This is the lowest state found from 34 collinear starts. The list's distances and energies, per Eu or Tc atom, are from rougher runs with fewer k-points, on the structure relaxed from parallel spins. With the two compared states relaxed and with the full k-points, the best other state (spins opposed in all of the Tc1–Tc2 pairs at 5.54 Å, none of Eu–Eu at 3.55 Å and all of Eu–Tc1 at 3.29 Å) lies 0.8 meV per Eu or Tc atom higher. The list leaves out further states, from +4.3 up.", "It is a half-metal, with its gap in the minority spin. r²SCAN puts europium's filled 4f states too high, which often closes a gap, and then makes its magnetic order and spin polarisation unreliable. In that functional the crystal's electrons nearly fill whole bands, so the real one may well be a semiconductor."]}}